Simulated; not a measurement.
{"formula": "Rb2AuF", "space_group": "Pnma", "property": "orbital make-up of the electronic states", "method": {"name": "r²SCAN+rVV10, with Löwdin's projections of the states", "program": "our DFT code", "known_error": "In our tests on 61 crystals, our DFT code and VASP agreed within 0.05 eV on a centre and 1 point on a share nine times in ten, but another choice of orbitals often changes a share by 10 to 60% of itself, and typically moves a centre by 0.1 eV, or by 0.3 for an early metal's d and 0.7 for a metal's p."}, "notes": ["Our DFT code projects the states on free atoms' orbitals, made orthogonal by Löwdin's method, and our own script averages over energy, so counts and shares are approximate.", "A shell's centre is the mean energy of the middle 80% of its filled states, over all its element's atoms, and its marks are the means around their 10% and 90% points. Its count includes its share of the bonds, so a formally empty shell has one too.", "What a shell has below the lowest energy that is counted, as in the 2s bands of N, O and F, is left out, so its count can be short.", "Energies are from the valence-band top, and states are counted down to −12 eV, or −17 for Rb 4p. A shell may have gaps between its marks, so its centre is a mean and needn't be a level. Weight in a distant band can pull a mark far out, and the centre too.", "The shares of the highest filled and the lowest empty state are means over any states that are degenerate with them. Those within 0.3 eV can differ, since a flatter band nearby can outweigh that state.", "These states are calculated without spin–orbit coupling, which would split Au 5d and Rb 4p.", "The remaining notes are on the crystal's structure and ground state.", "In our tests on compounds of Rh, Ir, Pd, Pt or Au with oxygen or a halogen, the gap in r²SCAN+rVV10 was typically 30 to 50% narrower than HSE06's, which may itself be too wide."], "caution": "Some of these results are doubtful; see the notes after them.", "structure": {"cell": {"a": 7.616, "b": 4.762, "c": 13.471}, "sites": [["Rb", "4c", 0.1427, 0.25, 0.2375], ["Rb", "4c", 0.1812, 0.25, 0.5318], ["Au", "4c", 0.1197, 0.25, 0.8731], ["F", "4c", 0.4206, 0.25, 0.1091]], "relaxed_in": "r²SCAN+rVV10", "starting_structure": "a calculated one from the Alexandria database"}, "values": {"filled_shells": {"Rb 4p": {"electrons_per_atom": 6.0, "centre_eV": -9.75, "lower_mark_eV": -10.1, "upper_mark_eV": -9.4}, "Au 5d": {"electrons_per_atom": 10.0, "centre_eV": -1.29, "lower_mark_eV": -1.4, "upper_mark_eV": -1.2}, "F 2p": {"electrons_per_atom": 5.9, "centre_eV": -2.41, "lower_mark_eV": -2.6, "upper_mark_eV": -2.2}}, "shares_within_0.3_eV_of_the_valence_band_top_percent": {"Au 5d": 3, "F 2p": 1, "the rest": 96}, "shares_within_0.3_eV_of_the_conduction_band_bottom_percent": {"F 2p": 1, "the rest": 99}, "shares_of_the_highest_filled_state_percent": {"Au 5d": 2, "F 2p": 1, "the rest": 97}, "shares_of_the_lowest_empty_state_percent": {"the rest": 99}}, "ground_state": {"method": "r²SCAN+rVV10", "program": "our DFT code", "energy_above_hull_meV_per_atom": 77, "magnetic_order": "none"}, "notes_on_the_results": {"notes": ["The highest energy at which Rb 4p holds most of the states is −9.35 eV, and the next band begins 6.65 eV above that.", "The rest of the states lies in shells that aren't named, such as most elements' outer s, or in no orbital, as between the atoms. At the valence-band top and conduction-band bottom it is so large that the named shells are a poor description. Most metals' empty p shells aren't projected on, so their neighbours' counts and shares take in part of that weight."]}, "run_times": {"this_property": ["Our DFT code, r²SCAN+rVV10 single point with density of states (16 atoms, 72 k-points, 480-point k-mesh for the density of states): 86 s on 16 vCPUs (Intel Xeon)."]}}